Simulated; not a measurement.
{"formula": "ScZr4Zn5", "space_group": "P4/mmm", "property": "relaxed structure and formation energy", "method": {"name": "r²SCAN", "program": "dft", "known_error": "On alloys and other crystals with few anions or none in our tests, it missed measured formation enthalpies by 0.05 eV per atom and volumes by 1.5% on average. Its competing phases and elements may have used any of our builds. Put on one zero, their energies agreed within 0.13 meV per atom in nine of ten, but about one magnetic run in fifty ended in another state."}, "notes": ["A learned potential took the relaxation's first steps, and DFT finished it. No distortion of lower symmetry was looked for, except any that an order of spins or orbitals brings, so the crystal may be unstable against one.", "The hull is built from a list of measured and predicted phases of these elements, in the same method. Most of those were relaxed by a learned potential and then loosely by DFT, which in a few left the potential's cell as it was.", "In our tests the cohesive energies of 22 transition metals missed by 0.4 eV per atom on average, and a compound carries its elements' errors in proportion.", "The states at the Fermi level are averaged over about 0.1 eV.", "A label such as Zr1 counts that element's sites, in the structure's order.", "The formation energy is relative to hcp Sc (ferromagnetic in r²SCAN, unlike the real metal; the moments lower that metal by about 40 meV per Sc atom), ω-Zr (lower in r²SCAN than its usual form) and hcp Zn.", "Our list of phases has no other structure of this formula, so none was compared."], "structure": {"cell": {"a": 3.315, "c": 16.698}, "sites": [["Sc", "1a", 0, 0, 0], ["Zr", "2g", 0, 0, 0.2], ["Zr", "2g", 0, 0, 0.4001], ["Zn", "1d", 0.5, 0.5, 0.5], ["Zn", "2h", 0.5, 0.5, 0.0979], ["Zn", "2h", 0.5, 0.5, 0.3003]], "relaxed_in": "r²SCAN", "before_relaxation": {"source": "a calculated one from the Alexandria database", "space_group": "P4/mmm", "cell": {"a": 3.341, "c": 16.73}, "sites": [["Sc", "1a", 0, 0, 0], ["Zr", "2g", 0, 0, 0.2001], ["Zr", "2g", 0, 0, 0.4002], ["Zn", "1d", 0.5, 0.5, 0.5], ["Zn", "2h", 0.5, 0.5, 0.0979], ["Zn", "2h", 0.5, 0.5, 0.3002]]}}, "values": {"formation_energy_eV_per_atom": -0.334, "energy_above_hull_meV_per_atom": 5, "cohesive_energy_eV_per_atom": 3.75, "band_gap_eV": 0.0, "states_at_fermi_level_per_eV_per_atom": 0.53, "unenhanced_sommerfeld_coefficient_mJ_per_K2_per_mol_of_atoms": 1.25, "density_g_per_cm3": 6.67, "volume_Å3_per_atom": 18.35, "magnetic_order": "none", "dimensions_of_bonding": 3, "is_polar": false, "nearest_neighbours_Å": {"Sc–Zn": 2.86, "Zr–Zn": 2.88}, "neighbours": {"Sc": "8 Zn at 2.86 Å, 4 Sc at 3.32 Å and 2 Zr at 3.34 Å", "Zr1": "8 Zn (4 at 2.88 and 4 at 2.90 Å), 5 Zr (4 at 3.32 and 1 at 3.34 Å) and 1 Sc at 3.34 Å", "Zr2": "8 Zn at 2.88 Å and 6 Zr (4 at 3.32 and 2 at 3.34 Å)", "Zn1": "8 Zr at 2.88 Å and 6 Zn (4 at 3.32 and 2 at 3.34 Å)", "Zn2": "4 Sc at 2.86 Å, 4 Zr at 2.90 Å and 6 Zn (1 at 3.27, 4 at 3.32 and 1 at 3.38 Å)", "Zn3": "8 Zr at 2.88 Å and 6 Zn (4 at 3.32, 1 at 3.34 and 1 at 3.38 Å)"}, "lowest_mixture_of_other_formulas": [{"formula": "ZrZn", "space_group": "Pm-3m", "share_of_atoms": 0.8, "formation_energy_eV_per_atom": -0.322, "structure_is_from": "the Materials Project"}, {"formula": "ScZn", "space_group": "Pm-3m", "share_of_atoms": 0.2, "formation_energy_eV_per_atom": -0.407, "structure_is_from": "the Materials Project"}], "energy_above_that_mixture_meV_per_atom": 5}, "notes_on_the_results": {"notes": ["The relaxed crystal is itself among the listed phases, one from Alexandria.", "No lower state came from starting with parallel or opposed spins. The first, coarse run had moments, which died in the relaxation."]}, "run_times": {"relaxation_and_ground_state": ["The learned potential PET-MAD, first guess at the structure, which DFT may not use (10 atoms): 10 s on 4 vCPUs (AMD EPYC).", "r²SCAN single point, 7 runs (10 atoms): from 10 s (50 k-points, spin-polarised) to 23 s (256 k-points, spin-polarised, light settings) on 4 vCPUs (AMD EPYC), summing to 1.9 min.", "r²SCAN single point, 5 runs (20 atoms, 128 k-points, spin-polarised, light settings): 13 to 21 s each on 16 vCPUs (AMD EPYC), summing to 78 s.", "r²SCAN relaxation, 3 runs (10 atoms): from 12 s (484 k-points, 4 steps) to 21 s (256 k-points, spin-polarised, 5 steps) on 16 vCPUs (AMD EPYC), summing to 52 s.", "r²SCAN single point with band energies (10 atoms, 288 k-points, bands at 141 k-points): 10 s on 16 vCPUs (AMD EPYC).", "Together these used 46 vCPU-minutes."]}}